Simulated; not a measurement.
{"formula": "CaBiAlO4", "space_group": "Cmcm", "property": "elastic stiffness", "method": {"name": "r²SCAN, from the stresses under small strains with the atoms relaxed, at 0 K", "program": "dft", "known_error": "In our tests of r²SCAN on semiconductors and insulators without moments, the bulk modulus was typically 6% from the measured one (167 crystals), and the shear modulus 4%, mostly too high (57)."}, "notes": ["The values leave out spin–orbit coupling.", "The remaining notes are on the crystal's structure and ground state.", "With spin–orbit coupling a gap in r²SCAN is usually too narrow, so it needn't be nearer the real one than the gap without."], "caution": "Some of these results are doubtful; see the notes after them.", "structure": {"cell": {"a": 5.912, "b": 9.34, "c": 7.184}, "sites": [["Ca", "4a", 0, 0, 0], ["Bi", "4c", 0, 0.3291, 0.25], ["Al", "4c", 0, 0.6476, 0.25], ["O", "8f", 0, 0.2458, 0.5533], ["O", "8g", 0.2268, 0.5175, 0.25]], "relaxed_in": "r²SCAN", "starting_structure": "a calculated one from the Alexandria database"}, "values": {"bulk_modulus_GPa": null, "shear_modulus_GPa": null, "young_modulus_GPa": null, "poisson_ratio": null, "elastically_stable": null, "elastic_constants_GPa": null, "density_g_per_cm3": 5.69}, "ground_state": {"method": "r²SCAN", "program": "dft", "energy_above_hull_meV_per_atom": 104, "magnetic_order": "none"}, "notes_on_the_results": {"notes": ["A strain of about 1% moves atoms by up to 0.42 Å, too far for the stresses to be taken as linear in it, so there are no reliable elastic constants. The crystal is very soft along that motion, or unstable. Atoms of the site O1, counting that element's sites in the structure's order, move furthest, one of them roughly along [012], under the strain ε₁ = +1%, ε₄ = +1.5% (x along a and y in the plane of a and b).", "A linear fit to the stresses all the same gives, in GPa, C₁₁ = 157, C₁₂ = −18.9, C₁₃ = 64.3, C₂₂ = 215, C₂₃ = 119, C₃₃ = 219, C₄₄ = 49.9, C₅₅ = 25.2, C₆₆ = 6.8 (atoms relaxed under strains of about 1%, x along a and y in the plane of a and b). Hill's mean of those gives a bulk modulus of 91.7 GPa and a shear modulus of 32.5 GPa. These numbers may be far off, and don't count as results.", "The remaining notes are on the crystal's structure and ground state.", "Without spin–orbit coupling, a wide gap in r²SCAN of an oxide of Bi is typically within about 10% of the measured edge of absorption."]}, "run_times": {"this_property": ["r²SCAN relaxation in a fixed cell for the elastic constants, 6 runs (14 atoms, 96 k-points): from 8 s to 18 s (both of those: 6 steps) on 16 vCPUs, summing to 81 s."]}}